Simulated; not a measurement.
{"formula": "MnFe14Ir", "space_group": "Cmmm", "property": "magnetocrystalline anisotropy and orbital moments", "method": {"name": "r²SCAN with spin–orbit coupling, in the projected form, by second variation, summed by tetrahedra, without the spins' canting", "program": "dft", "known_error": "On 20 ferromagnetic metals in our tests, given their measured structures and orders, it had the measured easy direction for 16 and the anisotropy constant within a factor of two for 10, but another order can reverse its sign. r²SCAN has no unique form for spins that can tilt. On 60 random magnets with small cells, in the DFT code but with smearing, older PAW data and coarser k-meshes, the spin–orbit part in its multicollinear form, which we trust less, differed from the projected form's by a median of 21%, and had the other sign for 6."}, "notes": ["These values belong to the calculated collinear order, which may well not be the real one, and another order would have others.", "With so heavy an element, second variation can be a third off a self-consistent result.", "The anisotropy is for 0 K, and includes the dipolar energy. We haven't tested the orbital moments against measurements.", "An element's sites are numbered as they come in the structure.", "The remaining notes are on the crystal's structure and ground state.", "r²SCAN puts the magnetic metals Cr, Fe and Co too low in energy beside many of their compounds, so one that has been made can seem unstable, most of all where that element is among its competing phases.", "The magnetic orders were compared without spin–orbit coupling, which is strong on Ir, and can change which is lowest.", "r²SCAN can give a metal moments that are too large, or that the real one lacks, and can choose the wrong order."], "caution": "Some of these results are doubtful; see the notes after them.", "values": {"anisotropy_constant_MJ_per_m3": 0.23, "anisotropy_energy_meV_per_magnetic_atom": 0.018, "easy_axis": "c", "hard_axis": "b", "direction_is_clear_of_the_k_point_error": false, "spin_magnetisation_T": 2.51, "orbital_moments_μB": {"spins along c": {"Mn": 0.012, "Fe1": 0.043, "Fe2": 0.047, "Fe3": 0.09, "Fe4": 0.049, "Fe5": 0.049, "Fe6": 0.05, "Ir": 0.045}, "spins along a": {"Mn": -0.003, "Fe1": 0.045, "Fe2": 0.05, "Fe3": 0.07, "Fe4": 0.051, "Fe5": 0.051, "Fe6": 0.059, "Ir": 0.059}}}, "structure": {"cell": {"a": 5.808, "b": 8.228, "c": 8.164}, "sites": [["Mn", "2a", 0, 0, 0], ["Fe", "2c", 0.5, 0, 0.5], ["Fe", "2d", 0, 0, 0.5], ["Fe", "4e", 0.25, 0.25, 0], ["Fe", "4f", 0.25, 0.25, 0.5], ["Fe", "8n", 0, 0.2463, 0.2501], ["Fe", "8o", 0.2507, 0, 0.2586], ["Ir", "2b", 0.5, 0, 0]], "relaxed_in": "r²SCAN", "starting_structure": "a calculated one from the Alexandria database"}, "ground_state": {"method": "r²SCAN", "program": "dft", "energy_above_hull_meV_per_atom": 40, "magnetic_order": "ferromagnetic"}, "notes_on_the_results": {"notes": ["Spin–orbit coupling is added to the collinear state by second variation. In r²SCAN the spin moments within atomic spheres are Mn 3.46, Fe1 2.73, Fe2 2.74, Fe3 2.91, Fe4 2.89, Fe5 2.83, Fe6 2.90, Ir 0.70 μB. The magnetic atoms are taken to be those of Mn, Fe1, Fe2, Fe3, Fe4, Fe5 and Fe6.", "The easiest direction comes out as c. Spins along a cost 0.0184 meV per magnetic atom more, and along b, the hardest, 0.0828. The barrier between the first two is K = 0.226 MJ/m³, to within about 0.184 from the k-points and how they are summed. K is too near its error, so which direction is easier isn't settled.", "In meV per magnetic atom, the energy along a less that along c is made of +0.047 from spin–orbit coupling in second variation with smearing, −0.030 from removing the smearing and +0.002 from the dipolar fields between the atoms (without a sample's shape). Half the change in each element's spin–orbit energy is Mn +0.008, Fe −0.040, Ir +0.090. That splits what two elements cause together equally between them, and would add up to the first part if second order were exact. The shares leave out what removing the smearing adds, so they are at best a rough guide to which element causes the anisotropy.", "Orbital moments are means over a site's atoms, projected on orthogonalised (Löwdin) atomic orbitals, in second variation, and positive where parallel to the atom's spin.", "The anisotropy field 2|K|/M would be 0.226 T and the hardness 0.21, but no field, magnetic hardness or energy product is given as a value, since K's sign isn't settled.", "The dipolar part is summed over the spin density of the run without spin–orbit coupling. It leaves out each atom's field on itself, taking an atom to be all the points that lie nearest to it. With touching spheres as the atoms, it would be +0.0017 meV per magnetic atom, in place of +0.0015.", "In its projected form, r²SCAN sees the spin density only along the direction that is being tested, so a tilt of the spins away from that direction has no exchange field. Symmetry lets the spins cant when they lie along some of these directions. The projected form leaves out the energy of that canting, which can exceed the whole anisotropy, and reverse its sign.", "The finest k-mesh has 6,912 points. The directions' energies are summed on it by tetrahedra, which have no smearing but converge more slowly with the k-mesh. The density, the spin and orbital moments and the elements' shares have a Gaussian smearing of 0.1 eV. The PAW data and the cutoff, of 627 eV, are the defaults of the DFT code."]}, "run_times": {"this_property": ["r²SCAN single point (16 atoms, 256 k-points, spin-polarised): 54 s on 8 vCPUs (Intel Xeon).", "NumPy and SciPy, dipolar sum over the spin density: 8 s on 8 vCPUs (Intel Xeon).", "r²SCAN single point with force-theorem magnetic anisotropy, continued from the converged state, 2 runs (16 atoms, 256 k-points, spin-polarised): 23 min (2,048-point k-mesh for the non-self-consistent bands) and 43 min (6,912-point k-mesh for the non-self-consistent bands) on 8 vCPUs (Intel Xeon).", "Together these used 9.0 vCPU-hours."]}}